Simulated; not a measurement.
{"formula": "La2Ti2O5S2", "space_group": "I4/mmm", "property": "orbital make-up of the electronic states", "method": {"name": "r²SCAN, with Löwdin's projections of the states", "program": "our DFT code", "known_error": "In our tests on 61 crystals, our DFT code and VASP agreed within 0.05 eV on a centre and 1 point on a share nine times in ten, but another choice of orbitals often changes a share by 10 to 60% of itself, and typically moves a centre by 0.1 eV, or by 0.3 for an early metal's d and 0.7 for a metal's p."}, "notes": ["Our DFT code projects the states on free atoms' orbitals, made orthogonal by Löwdin's method, and our own script averages over energy, so counts and shares are approximate.", "A shell's centre is the mean energy of the middle 80% of its filled states, over all its element's atoms, and its marks are the means around their 10% and 90% points. Its count includes its share of the bonds, so a formally empty shell has one too.", "What a shell has below the lowest energy that is counted, as in the 2s bands of N, O and F, is left out, so its count can be short.", "Energies are from the valence-band top, and states are counted down to −12 eV. A shell may have gaps between its marks, so its centre is a mean and needn't be a level. Weight in a distant band can pull a mark far out, and the centre too.", "The shares of the highest filled and the lowest empty state are means over any states that are degenerate with them. Those within 0.3 eV can differ, since a flatter band nearby can outweigh that state.", "The rest of the states lies in shells that aren't named, such as most elements' outer s, or in no orbital, as between the atoms. Most metals' empty p shells aren't projected on, so their neighbours' counts and shares take in part of that weight.", "The d shell of La is wide enough to take in part of the neighbours' states, so its weight in the filled states can be too high.", "The f shell of La is empty in the free atom, so its count is mixed in from other states, and its weight in the filled states depends much on the projection.", "The remaining notes are on the crystal's structure and ground state.", "The gap in r²SCAN is typically 20 to 30% too narrow, by our tests."], "structure": {"cell": {"a": 3.895, "c": 23.469}, "sites": [["La", "4e", 0, 0, 0.3356], ["Ti", "4e", 0, 0, 0.0763], ["O", "2a", 0, 0, 0], ["O", "8g", 0, 0.5, 0.0942], ["S", "4e", 0, 0, 0.2019]], "relaxed_in": "r²SCAN", "starting_structure": "a calculated one from the Alexandria database"}, "values": {"filled_shells": {"La 5d": {"electrons_per_atom": 1.5, "centre_eV": -3.19, "lower_mark_eV": -9.1, "upper_mark_eV": -1.1}, "La 4f": {"electrons_per_atom": 0.2, "centre_eV": -1.88, "lower_mark_eV": -4.9, "upper_mark_eV": -0.6}, "Ti 3d": {"electrons_per_atom": 2.0, "centre_eV": -4.35, "lower_mark_eV": -5.3, "upper_mark_eV": -2.6}, "O 2p": {"electrons_per_atom": 4.8, "centre_eV": -3.55, "lower_mark_eV": -5.1, "upper_mark_eV": -1.8}, "S 3p": {"electrons_per_atom": 4.6, "centre_eV": -1.43, "lower_mark_eV": -3.0, "upper_mark_eV": -0.5}}, "shares_within_0.3_eV_of_the_valence_band_top_percent": {"S 3p": 76, "O 2p": 12, "La 4f": 3, "La 5d": 3, "Ti 3d": 1, "the rest": 5}, "shares_within_0.3_eV_of_the_conduction_band_bottom_percent": {"Ti 3d": 93, "O 2p": 3, "La 5d": 2, "La 4f": 1}, "shares_of_the_highest_filled_state_percent": {"S 3p": 82, "O 2p": 8, "La 4f": 5, "La 5d": 1, "the rest": 3}, "shares_of_the_lowest_empty_state_percent": {"Ti 3d": 97, "La 5d": 2, "La 4f": 1}}, "ground_state": {"method": "r²SCAN", "program": "our DFT code", "energy_above_hull_meV_per_atom": 6, "magnetic_order": "none"}, "run_times": {"this_property": ["Our DFT code, r²SCAN single point with density of states (11 atoms, 7×7×7 k-mesh, 15×15×15 k-mesh for the density of states): 20 s on 16 vCPUs (AMD EPYC)."]}}